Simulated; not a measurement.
{"formula": "CdO", "space_group": "P6_3/m", "property": "Bader charges", "method": {"name": "r²SCAN, with Bader's analysis of the density", "program": "our DFT code", "known_error": "In our tests on over 100 crystals, our DFT code's and VASP's mean charges of an element differed by 0.01 e in the median, and by about 0.3 e at most, in perchlorates, where our DFT code's match a calculation with all the electrons."}, "notes": ["A Bader charge is not an oxidation state: in a salt it's usually smaller, and in an alloy it also counts how the atoms share the space.", "Our own script averages the atoms' charges, and gives any maximum of the density on a bond between two like atoms of a non-metal or metalloid to those atoms.", "The remaining notes are on the crystal's structure and ground state.", "The gap of an oxide of Zn, Cd, In or tetravalent Sn in r²SCAN is often half the real one."], "values": {"mean_charges_e": {"Cd": 1.21, "O": -1.21}, "mean_basin_volumes_Å3": {"Cd": 20.0, "O": 16.6}}, "structure": {"cell": {"a": 8.582, "c": 3.698}, "sites": [["Cd", "6h", 0.0854, 0.407, 0.25], ["O", "6h", 0.0742, 0.6672, 0.25]], "relaxed_in": "r²SCAN", "starting_structure": "a calculated one from the Alexandria database"}, "ground_state": {"method": "r²SCAN", "program": "our DFT code", "energy_above_hull_meV_per_atom": 167, "magnetic_order": "none"}, "notes_on_the_results": {"notes": ["The basins leave out 7% of the cell, where the density is under 0.001 electrons per bohr³.", "The remaining notes are on the crystal's structure and ground state.", "The crystal lies 167 meV per atom above another structure of this formula, a measured one (COD 9006671) in space group Fm-3m."]}, "run_times": {"this_property": ["Our DFT code, r²SCAN single point with Bader charges (12 atoms, 250 k-points): 11 s on 4 vCPUs (AMD EPYC)."]}}